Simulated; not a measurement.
{"formula": "K2PmHoTe4", "space_group": "P2/m", "property": "band gap", "method": {"name": "HSE06, without phonons or spin–orbit coupling, but for the values that name the coupling", "program": "our DFT code", "known_error": "In our tests on six semiconductors with 4f electrons in the core, HSE06's gap was narrower than the measured one, mostly an edge of absorption, by 0.35 eV on average and by up to 0.6."}, "notes": ["Real 4f levels can lie within the gap, and absorb light below it.", "Coordinates of k are in the reciprocal axes of the conventional cell.", "The remaining notes are on the crystal's structure and ground state.", "Pm and Ho are calculated as trivalent, with their 4f electrons held in the core, so those moments and levels are left out. Their PAW files are pslibrary's, regenerated with an added f projector that was set by agreement with VASP.", "The ground state's values with spin–orbit coupling are our DFT code's without it, plus the changes that VASP finds in r²SCAN, since our DFT code can't add it with our PAW files that hold 4f electrons in the core."], "caution": "The crystal's structure or ground state is in some doubt; see the notes after the results.", "structure": {"cell": {"a": 7.789, "b": 4.494, "c": 8.511, "beta": 107.75}, "sites": [["K", "1a", 0, 0, 0], ["K", "1e", 0.5, 0.5, 0], ["Pm", "1f", 0, 0.5, 0.5], ["Ho", "1g", 0.5, 0, 0.5], ["Te", "2m", 0.2449, 0, 0.7153], ["Te", "2n", 0.269, 0.5, 0.2881]], "relaxed_in": "r²SCAN+rVV10", "starting_structure": "a calculated one from the Alexandria database"}, "values": {"band_gap_eV": 1.86, "gap_type": "direct", "valence_top_at": "Γ", "conduction_bottom_at": "Γ", "least_direct_gap_eV": 1.86, "band_gap_with_spin_orbit_eV": 1.56, "least_direct_gap_with_spin_orbit_eV": 1.56}, "ground_state": {"method": "r²SCAN+rVV10", "program": "our DFT code", "energy_above_hull_meV_per_atom": 3, "band_gap_eV": 1.5, "band_gap_with_spin_orbit_eV": 1.2, "magnetic_order_without_4f_moments": "none"}, "notes_on_the_results": {"notes": ["The conduction bands are as low at the zone-boundary point k = (0.5, 0.5, −0.5), to within 0.01 eV.", "The gap with spin–orbit coupling is HSE06's, less the 0.30 eV that the coupling takes from the gap in VASP's r²SCAN on this structure. That is only an estimate, and may be too wide, since VASP's band edges weren't searched for. The least direct gap with it is estimated in the same way. The coupling can't be added in our DFT code, since our PAW files with 4f electrons in the core are only scalar-relativistic.", "The remaining notes are on the crystal's structure and ground state.", "The ground state's band edges weren't searched for again with spin–orbit coupling, so its gap with that may be too wide."]}, "run_times": {"this_property": ["Our DFT code, HSE06 single point with band energies (8 atoms, 45 k-points, bands at 4 k-points): 1.9 min on 16 vCPUs (Intel Xeon)."]}}